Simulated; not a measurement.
{"formula": "SbO(PO4)", "space_group": "C2/c", "property": "spin–orbit splittings at the band edges", "method": {"name": "r²SCAN with spin–orbit coupling", "program": "dft", "known_error": "In our tests on 11 semiconductors with no atom heavier than tellurium, r²SCAN's split-off energies were typically 5% under the measured ones (in Carrier and Wei, arXiv:cond-mat/0403409), while its gaps are usually too narrow, and its spin splittings have had only one test against measurement (Sakano et al., arXiv:1205.3005)."}, "notes": ["The bands, and so the gap, were made self-consistent with spin–orbit coupling, with no atom moved.", "The crystal has an inversion, which with time reversal keeps every level twofold, so no band's spins are split.", "The remaining notes are on the crystal's structure and ground state.", "The gap in r²SCAN is typically 20 to 30% too narrow, by our tests."], "caution": "The crystal's structure or ground state is in some doubt; see the notes after the results.", "structure": {"cell": {"a": 6.793, "b": 8.09, "c": 7.059, "beta": 115.98}, "sites": [["Sb", "4a", 0, 0, 0], ["P", "4e", 0, 0.3322, 0.25], ["O", "4e", 0, 0.9097, 0.25], ["O", "8f", 0.0904, 0.2233, 0.1272], ["O", "8f", 0.1837, 0.4424, 0.4034]], "relaxed_in": "r²SCAN", "starting_structure": "a measured one from the Crystallography Open Database"}, "values": {"r²SCAN_gap_without_the_coupling_eV": 3.7, "r²SCAN_gap_with_the_coupling_eV": 3.7, "valence_top_at": "Γ", "conduction_bottom_at": "Γ", "valence_spin_splitting_meV": 0, "valence_spin_splitting_coefficient_α_eV_Å": 0, "conduction_spin_splitting_meV": 0, "conduction_spin_splitting_coefficient_α_eV_Å": 0}, "ground_state": {"method": "r²SCAN", "program": "dft", "energy_above_hull_meV_per_atom": 0, "magnetic_order": "none"}, "notes_on_the_results": {"notes": ["Without the coupling, neither edge is a threefold level that lies clear of the other bands, so no split-off energy is given.", "The remaining notes are on the crystal's structure and ground state.", "Learned potentials relaxed some other structures of this formula and put them higher, and DFT didn't calculate them, so one may still be lower."]}, "run_times": {"this_property": ["r²SCAN+SOC single point with band energies (14 atoms, 63 k-points, with a search for the band edges): 2.5 min on 16 vCPUs (AMD EPYC)."]}}